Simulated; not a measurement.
{"formula": "Ag3PS3", "space_group": "R3c", "property": "refractive index and optical absorption", "method": {"name": "r²SCAN by independent particles, moved to HSE06's gap, without excitons, local fields, phonons or spin–orbit coupling", "program": "dft", "known_error": "In our tests on 54 crystals with direct gaps over 1.2 eV, it missed the refractive index measured below the gap by 3% on average, while Abbe numbers were about a quarter too high, and absorption near the edge was often only half the measured."}, "notes": ["Local fields, which are strong in a molecule or a molecular ion, would lower the index most along its bonds, and can halve the birefringence.", "The onsets share the error of HSE06's gap. In our tests on 80 compounds of Cu or Ag, HSE06 missed the measured gap by 0.35 eV on average, and was usually too narrow.", "Coordinates of k are in the reciprocal axes of the conventional cell.", "The remaining notes are on the crystal's structure and ground state.", "r²SCAN puts Cu's and Ag's filled d levels too high, so such a compound's gap is typically 0.6 to 1.1 eV too narrow, and can close."], "caution": "The crystal's structure or ground state is in some doubt; see the notes after the results.", "values": {"refractive_index_at_long_wavelengths": 2.63, "electronic_permittivity": 6.93, "refractive_index_at_589_nm": 2.86, "refractive_index_at_589_nm_by_polarisation": {"across c": 2.93, "along c": 2.7}, "birefringence_at_long_wavelengths": 0.178, "birefringence_at_589_nm": 0.237, "abbe_number": null, "onset_of_direct_absorption_at_1_per_μm_eV": 2.75, "onset_above_band_gap_eV": 0.69, "onset_of_direct_absorption_at_10_per_μm_eV": 3.1, "direct_absorption_at_589_nm_per_μm": 0, "efficiency_of_an_ideal_solar_cell_0.5_μm_thick_by_direct_absorption_percent": 5.8}, "structure": {"cell": {"a": 10.458, "c": 9.39}, "sites": [["Ag", "18b", 0.0434, 0.4219, 0], ["P", "6a", 0, 0, 0.1068], ["S", "18b", 0.2106, 0.0967, 0.0019]], "relaxed_in": "r²SCAN", "starting_structure": "a guess, made by putting other elements into another crystal's structure, and relaxing or resizing it with learned potentials"}, "ground_state": {"method": "r²SCAN", "program": "dft", "energy_above_hull_meV_per_atom": 66, "magnetic_order": "none"}, "notes_on_the_results": {"notes": ["Every transition is moved up by 0.61 eV, which makes the least direct gap 2.59 eV, as in HSE06. The band gap in HSE06 is 2.06 eV, and without phonons nothing is absorbed between the two.", "The transition across r²SCAN's least direct gap, at a point near k = (0, 0, 0.53), is forbidden or nearly so: its Kane energy 2|p|²/m is under 0.01 eV. The first transition at that point whose mean Kane energy is 1 eV or more lies 0.85 eV higher.", "Some polarisation reaches 1 per μm at 2.73 eV, and at 3.03 eV all of them do, a spread of 0.30 eV. By axis, it is first reached at 2.73 eV across c and 3.03 eV along c.", "Up to 10 eV, the mean ε₂, smoothed by 0.1 eV, has peaks of 9.2 at 4.5 eV and 6.1 at 8.5 eV.", "The mean index rises by 0.2321 from 656 to 486 nm, for an Abbe number of 8.0, which doesn't count, since the crystal absorbs at or near those wavelengths.", "Sunlight (AM1.5G) offers 13.3 mA/cm² above the band gap of 2.06 eV, of which a film 500 nm thick on a mirror, with no reflection at its front, absorbs 3.7 by direct transitions. With only the radiative loss of a perfect absorber with that gap, a film's efficiency would be 5.8%. With so indirect a gap a real film also absorbs with a phonon's help, as silicon does, and could be far more efficient.", "The remaining notes are on the crystal's structure and ground state.", "Another structure of this formula, one built by analogy with a form of Ag₃AsS₃, in space group C2/c, lies 35 meV per atom below the crystal."]}, "run_times": {"this_property": ["HSE06 single point with band energies (14 atoms, 54 k-points, bands at 4 k-points): 50 s on 16 vCPUs (AMD EPYC).", "r²SCAN single point with independent-particle optics (14 atoms, 4×4×4 k-mesh, 137 bands, k·p interpolation between the k-points): 51 s on 4 vCPUs (AMD EPYC).", "r²SCAN single point with independent-particle optics (14 atoms, 4×4×4 k-mesh, 1 k-point for the optics, 24 empty bands): 20 s on 4 vCPUs (AMD EPYC).", "Together these used 18 vCPU-minutes."]}}